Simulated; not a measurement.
{"formula": "Rb2MnU2S6", "space_group": "C2/m", "property": "Bader charges", "method": {"name": "r²SCAN+rVV10, with Bader's analysis of the density", "program": "our DFT code", "known_error": "In our tests on over 100 crystals, our DFT code's and VASP's mean charges of an element differed by 0.01 e in the median, and by about 0.3 e at most, in perchlorates, where our DFT code's match a calculation with all the electrons."}, "notes": ["A Bader charge is not an oxidation state: in a salt it's usually smaller, and in an alloy it also counts how the atoms share the space.", "Our own script averages the atoms' charges, and gives any maximum of the density on a bond between two like atoms of a non-metal or metalloid to those atoms.", "Electrons between the atoms, as in an electride, count as an atom's unless the density has a maximum there.", "The values leave out spin–orbit coupling.", "The remaining notes are on the crystal's structure and ground state.", "A partly filled 5f shell has several states in r²SCAN, and a calculation can end in one that is up to 0.1 eV per atom above the lowest, with another gap and another ranking of the magnetic orders.", "The ground state's moments on uranium are the spins alone, without the orbital moments that spin–orbit coupling brings. The real moments on uranium, and their order, may be quite different, or they may vanish.", "r²SCAN puts the filled 5f levels of uranium too high and the empty ones too low, which can close a gap, and then makes its magnetic order unreliable.", "r²SCAN+rVV10 can give a metal moments that are too large, or that the real one lacks, and can choose the wrong order."], "caution": "The crystal's structure or ground state is in some doubt; see the notes after the results.", "structure": {"cell": {"a": 6.815, "b": 11.812, "c": 8.07, "beta": 106.09}, "sites": [["Rb", "4g", 0, 0.1638, 0], ["Mn", "2c", 0, 0, 0.5], ["U", "4h", 0, 0.3343, 0.5], ["S", "4i", 0.2635, 0, 0.3173], ["S", "8j", 0.2264, 0.1664, 0.6874]], "relaxed_in": "r²SCAN+rVV10", "starting_structure": "a calculated one from the Alexandria database"}, "values": {"mean_charges_e": {"Rb": 0.82, "Mn": 1.3, "U": 2.09, "S": -1.19}, "mean_basin_volumes_Å3": {"Rb": 28.3, "Mn": 12.4, "U": 19.5, "S": 31.8}}, "ground_state": {"method": "r²SCAN+rVV10", "program": "our DFT code", "energy_above_hull_meV_per_atom": 38, "magnetic_order": "ferromagnetic", "kind_of_order_is_decided_in_this_method": false}, "notes_on_the_results": {"notes": ["The basins leave out 4% of the cell, where the density is under 0.001 electrons per bohr³.", "The remaining notes are on the crystal's structure and ground state.", "The magnetic order is undecided, since the lowest states are too close to rank with confidence.", "The ground state's bands, in r²SCAN+rVV10, touch or overlap only slightly, and that functional can close a real gap."]}, "run_times": {"this_property": ["Our DFT code, r²SCAN+rVV10 single point with Bader charges (11 atoms, 480 k-points, spin-polarised): 3.1 min on 16 vCPUs (Intel Xeon)."]}}